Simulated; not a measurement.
{"formula": "KAgMgBr4", "space_group": "P2_1/m", "property": "relaxed structure and formation energy", "method": {"name": "r²SCAN+rVV10", "program": "dft"}, "notes": ["The hull is built from a list of measured and predicted phases of these elements, in the same method. Most of those were relaxed by a learned potential and then loosely by DFT, which in a few left the potential's cell as it was.", "In our tests the cohesive energies of 22 transition metals missed by 0.4 eV per atom on average, and a compound carries its elements' errors in proportion.", "A label such as Br1 counts that element's sites, in the structure's order.", "The formation energy is relative to bcc K, fcc Ag, hcp Mg and solid Br₂.", "Our list of phases has no other structure of this formula, so none was compared.", "r²SCAN+rVV10 puts Cu's and Ag's filled d levels too high, so such a compound's gap is typically 1 to 2 eV too narrow, and can close."], "caution": "Some of these results are doubtful; see the notes after them.", "structure": {"cell": {"a": 6.748, "b": 7.374, "c": 8.616, "beta": 103.96}, "sites": [["K", "2e", 0.2191, 0.25, 0.053], ["Ag", "2e", 0.2526, 0.25, 0.5973], ["Mg", "2e", 0.7772, 0.25, 0.6656], ["Br", "2e", 0.5132, 0.25, 0.4097], ["Br", "2e", 0.6039, 0.25, 0.8896], ["Br", "4f", 0.0304, -0.0042, 0.7235]], "relaxed_in": "r²SCAN+rVV10", "before_relaxation": {"source": "a calculated one from the Alexandria database", "space_group": "P2_1/m", "cell": {"a": 6.86, "b": 8.109, "c": 8.808, "beta": 102.23}, "sites": [["K", "2e", 0.2118, 0.25, 0.0702], ["Ag", "2e", 0.2799, 0.25, 0.6479], ["Mg", "2e", 0.7797, 0.25, 0.6772], ["Br", "2e", 0.5079, 0.25, 0.4365], ["Br", "2e", 0.6096, 0.25, 0.9061], ["Br", "4f", 0.0261, 0.0139, 0.7304]]}}, "values": {"formation_energy_eV_per_atom": -1.361, "energy_above_hull_meV_per_atom": 77, "cohesive_energy_eV_per_atom": 3.05, "band_gap_eV": 3.44, "gap_is_direct": false, "least_direct_gap_eV": 3.48, "density_g_per_cm3": 3.92, "volume_Å3_per_atom": 29.72, "magnetic_order": "none", "dimensions_of_bonding": 3, "is_polar": false, "nearest_neighbours_Å": {"Mg–Br": 2.48, "Ag–Br": 2.66, "K–Br": 3.23}, "neighbours": {"K": "9 Br (6 at 3.23 to 3.38 and 3 at 3.87 to 4.05 Å), 1 Mg at 3.90 Å and 1 Ag at 3.99 Å", "Ag": "6 Br (4 at 2.66 to 3.01 and 2 at 3.47 Å) and 2 Mg at 3.40 and 3.45 Å [distorted AgBr₆ trigonal prism; 2 more Br at 4.02 Å]", "Mg": "4 Br (1 at 2.48, 1 at 2.49 and 2 at 2.50 Å) [MgBr₄ tetrahedron, angles 97 to 119°]", "Br1": "1 Mg at 2.48 Å, 1 Ag at 2.66 Å and 1 K at 3.23 Å", "Br2": "1 Mg at 2.49 Å, 1 Ag at 3.01 Å and 4 K (1 at 3.24, 2 at 3.87 and 1 at 4.05 Å)", "Br3": "1 Mg at 2.50 Å, 2 Ag at 2.78 and 3.47 Å and 2 K at 3.38 Å"}, "lowest_mixture_of_other_formulas": [{"formula": "KMgBr3", "space_group": "Pnma", "share_of_atoms": 0.714, "formation_energy_eV_per_atom": -1.839, "structure_is_from": "Alexandria"}, {"formula": "AgBr", "space_group": "Fm-3m", "share_of_atoms": 0.286, "formation_energy_eV_per_atom": -0.436, "structure_is_from": "the Materials Project"}], "energy_above_that_mixture_meV_per_atom": 77}, "notes_on_the_results": {"notes": ["DFT reaches this structure both by itself and after a learned potential has taken the relaxation's first steps. No distortion of lower symmetry was looked for, except any that an order of spins or orbitals brings, so the crystal may be unstable against one.", "The crystal's relaxation moved far from the starting structure.", "Through its 6 Br, Ag shares edges with 2 Ag and 2 Mg, and corners with 2 Mg. Through its 4 Br, Mg shares edges with 2 Ag, and corners with 2 Ag. That count leaves out K.", "No moments survive from a start with parallel spins.", "The band gap is indirect, from the zone-boundary point k = (0, 0, 0.5) to Γ. The least direct gap lies at Γ. Here k is in the reciprocal axes of the conventional cell."], "on_the_method": {"known_error": "On compounds with a large volume per atom in our tests, it missed measured formation enthalpies by 0.06 eV per atom and volumes by 1.7% on average. Its competing phases and elements may have used any of our builds. Put on one zero, their energies agreed within 0.13 meV per atom in nine of ten, but about one magnetic run in fifty ended in another state."}}, "run_times": {"relaxation_and_ground_state": ["The learned potential PET-MAD, first guess at the structure, which DFT may not use (14 atoms): 12 s on 4 vCPUs (AMD EPYC).", "r²SCAN+rVV10 single point, 2 runs (14 atoms, 24 k-points, spin-polarised): 21 to 35 s each on 4 vCPUs (Intel Xeon).", "r²SCAN+rVV10 single point (14 atoms, 90 k-points): 10 s on 16 vCPUs (Intel Xeon).", "r²SCAN+rVV10 relaxation, 3 runs (14 atoms): from 7 s (18 k-points, 2 steps) to 14 s (24 k-points, 8 steps) on 16 vCPUs (Intel Xeon), summing to 31 s.", "r²SCAN+rVV10 single point with band energies (14 atoms, 24 k-points, bands at 76 k-points): 15 s on 16 vCPUs (Intel Xeon).", "r²SCAN+rVV10 single point with band energies (14 atoms, 24 k-points, bands at 10 k-points): 17 s on 4 vCPUs (Intel Xeon).", "Together these used 21 vCPU-minutes."]}}